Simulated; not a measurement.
{"formula": "La2RuOsP2O2", "space_group": "P-4m2", "property": "plasma frequency and Fermi velocity", "method": {"name": "r²SCAN", "program": "The DFT code and BoltzTraP2 26.3.1", "known_error": "In our tests on 28 metals, its plasma frequencies missed the measured ones by 13% in the median and were mostly too high, most of all in the magnets Fe and FeSn, at 1.7 and 2.6 times the measured."}, "notes": ["BoltzTraP2 interpolated the bands from 918 irreducible k-points. The sums over the Fermi surface are at 300 K, without spin–orbit coupling. The plasma frequency is Drude's, unscreened. All electrons are taken to have one mean free path λ, which isn't calculated. Correlations that make electrons heavier are left out."], "structure": {"cell": {"a": 4.05, "c": 8.517}, "sites": [["La", "2g", 0, 0.5, 0.3555], ["Ru", "1a", 0, 0, 0], ["Os", "1b", 0.5, 0.5, 0], ["P", "2g", 0, 0.5, 0.864], ["O", "1c", 0.5, 0.5, 0.5], ["O", "1d", 0, 0, 0.5]], "relaxed_in": "r²SCAN", "starting_structure": "a calculated one from the Open Quantum Materials Database"}, "values": {"plasma_frequency_eV": 2.66, "rms_fermi_velocity_1e5_m_per_s": 5.13, "resistivity_times_mean_free_path_1e-16_ohm_m2": 37.8, "lowest_plasma_frequency_eV": 0.33, "highest_plasma_frequency_eV": 3.26, "resistivity_times_mean_free_path_along_best_axis_1e-16_ohm_m2": 25.5, "resistivity_times_mean_free_path_along_worst_axis_1e-16_ohm_m2": null}, "ground_state": {"method": "r²SCAN", "program": "dft", "energy_above_hull_meV_per_atom": 0, "magnetic_order": "none"}, "notes_on_the_results": {"notes": ["The plasma frequency is 3.26 eV in the ab plane and 0.33 along c, with a root mean square of 2.66. On their own k-mesh, these sums have 0.18 states per eV and atom at the Fermi level.", "The resistivity times λ is 25.5 × 10⁻¹⁶ Ω m² in the ab plane and 1300 along c, with a harmonic mean of 37.8. A product of over 999 isn't given as a value, since it is only rough, and the k-mesh's noise can make it far too low."]}, "run_times": {"this_property": ["r²SCAN single point with band energies, 2 runs (8 atoms, 294 k-points): 26 s (bands at 65 k-points) and 32 s (bands at 147 k-points) on 4 vCPUs (Intel Xeon).", "r²SCAN single point with band energies, 5 runs (8 atoms, 294 k-points): from 9 s (bands at 320 k-points) to 14 s (bands at 918 k-points) on 16 vCPUs (AMD EPYC), summing to 56 s.", "BoltzTraP2, band interpolation and Boltzmann transport, 4 runs (8 atoms, 6 bands): from 3 s (65 irreducible k-points) to 8 s (918 irreducible k-points) on 4 vCPUs (AMD EPYC), summing to 19 s.", "Together these used 20 vCPU-minutes."]}}